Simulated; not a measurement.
{"formula": "Rb2GeOSe2", "space_group": "C2/m", "property": "Bader charges", "method": {"name": "r²SCAN+rVV10, with Bader's analysis of the density", "program": "our DFT code", "known_error": "In our tests on over 100 crystals, our DFT code's and VASP's mean charges of an element differed by 0.01 e in the median, and by about 0.3 e at most, in perchlorates, where our DFT code's match a calculation with all the electrons."}, "notes": ["A Bader charge is not an oxidation state: in a salt it's usually smaller, and in an alloy it also counts how the atoms share the space.", "Our own script averages the atoms' charges, and gives any maximum of the density on a bond between two like atoms of a non-metal or metalloid to those atoms.", "The remaining notes are on the crystal's structure and ground state.", "The gap in r²SCAN+rVV10 is typically 20 to 30% too narrow, by our tests."], "structure": {"cell": {"a": 14.153, "b": 6.786, "c": 9.858, "beta": 130.78}, "sites": [["Rb", "4i", 0.0677, 0, 0.309], ["Rb", "4i", 0.2962, 0, 0.187], ["Ge", "4i", 0.3923, 0, 0.8322], ["O", "4g", 0, 0.3112, 0], ["Se", "4i", 0.2031, 0, 0.7631], ["Se", "4i", 0.3924, 0, 0.6006]], "relaxed_in": "r²SCAN+rVV10", "starting_structure": "a calculated one, made by putting other elements into a structure from the Materials Project or the Crystallography Open Database and relaxing it with the learned potential PET-OMat"}, "values": {"mean_charges_e": {"Rb": 0.82, "Ge": 1.62, "O": -1.3, "Se": -0.98}, "mean_basin_volumes_Å3": {"Rb": 29.8, "Ge": 12.9, "O": 20.4, "Se": 43.0}}, "ground_state": {"method": "r²SCAN+rVV10", "program": "our DFT code", "energy_above_hull_meV_per_atom": 34, "magnetic_order": "none"}, "run_times": {"this_property": ["Our DFT code, r²SCAN+rVV10 single point with Bader charges (12 atoms, 120 k-points): 19 s on 16 vCPUs (Intel Xeon)."]}}